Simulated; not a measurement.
{"defect": "C in place of O", "place": "2.7 Å from the electrode's outer plane at interface 1", "stack": "amorphous SiO₂ between TiN(001) electrodes with 1.7 more O per nm²", "series": ["C in place of O, in a stack of amorphous SiO₂ between TiN(001) electrodes with 1.7 more O per nm², by its depth", "Impurities in place of O at interface 1, in a stack of amorphous SiO₂ between TiN(001) electrodes with 1.7 more O per nm², by the element", "C in place of O at the interface, for amorphous SiO₂ between electrodes, by the electrode"], "model": "The clean cell has 266 atoms and an area of 116 Å², with sides of 10.8 and 10.8 Å. It repeats the electrode and the oxide with no vacuum, so it's a shorted capacitor with two interfaces, whose outer planes of metal are 20.8 Å apart. The electrode is 5 atomic planes of rock-salt TiN(001). It has r²SCAN's lattice. The oxide has 2 O atoms beyond its formula for each interface. The learned potential PET-MAD melted the oxide and cooled it over 19 ps to its bulk's density, with springs that kept the electrode whole, the silica fully bonded and the layers from mixing. r²SCAN took the lowest of 2 such stacks, tried 14 local disturbances on it (none of the last round lowered it by over 0.06 eV), and relaxed its atoms and period. It is one model, and a real interface has many structures. A barrier comes from a straight line through the oxide's inner potentials, extended towards the metal, though in a glass they can bend. ", "method": "Plane-wave PAW DFT, with waves that fade out about a cutoff of 510 eV and end at 561, a shifted 2×2×1 k-mesh and 0.2 eV of Gaussian smearing, extrapolated to none. The meta-GGA r²SCAN relaxed all the atoms. The screened hybrid HSE06, the meta-GGA LAK and the GGA PBEsol are single points on its structures. Each functional's last run had a search for lower electronic states, and a free spin unless a note says otherwise. A hybrid gives the oxide the widest gap of these, and is the least suited to the metal. The learned potential PET-MAD relaxed 32 starts at this site. r²SCAN relaxed 3 of the resulting forms. Before r²SCAN's lowest form was chosen, another learned potential relaxed 64 distortions of the best so far, and r²SCAN relaxed 1 of the new forms that it gave. The lattice is the clean stack's. Every formation energy includes r²SCAN's step to a 4×4×1 mesh, which is −0.02 eV. The oxide's band edges are its bulk's in the same functional, lined up by the potential at its inner atoms. A glass's lie in the tails of its bands. The cell is neutral, so any charge on the defect comes from the electrodes, whose Fermi level sets it. Every value is for this cell's 8.6 × 10¹³ defects per cm², with no correction to a lone defect. Inside the oxide that density favours smaller charges, lowers a positive defect's levels and raises a negative one's. No value has vibrations or temperature.", "known_errors": "Against 10 measured barriers for electrons, in stacks with stoichiometric interfaces, HSE06 was 1.34 eV off on average (42% of their size), mostly too low. That failed our check, as it did no better between like cases than predicting no change. Against 8 measured barriers for electrons, in stacks with oxidised interfaces, HSE06 was 0.80 eV off on average (25% of their size), mostly too low. That failed our check, as it did no better between like cases than predicting no change. A defect's shift of the barrier had the measured sign in 9 of 9 cases in HSE06, as a median over sites, though 7 of those medians were under 0.1 eV. No formation energy or size of a shift was checked. Where this model's barriers differ from a real gate's, a defect inside the oxide can take another charge there, and its energy differs by about its charge times that. In r²SCAN, doubling the cell's area (at one k-point) lowered the formation energies of charged defects inside the oxide by 0.07 to 0.21 eV in HfO₂ (four cases, averaging 3.5% of their mean size) and by 0.4 to 0.5 eV in SiO₂ (three, 23%). It moved two in amorphous Al₂O₃ by −0.1 and +0.7 eV, the second of which had rebuilt the small cell's glass, and two at an interface by up to 0.06 eV. A harder search, from other random starts, agreed within 0.02 eV in 22 of 23 sampled cases, and lowered one O vacancy in a glass by 1.4 eV (23%). Both used only PET-MAD. Further starts from another learned potential lowered 5 of 50 cases by over 0.1 eV, by a median of 0.4 eV (19%) and up to 4.8, and the method says whether this case had those. No search annealed, so a lower form can still be missed, above all in a glass.", "notes": ["In r²SCAN O142 has left its site, 3.5 Å from the electrode's outer plane at interface 1, in the amorphous SiO₂, for a place 2.2 Å away and 2.1 Å from the electrode's outer plane at interface 1. So the values are of the defect together with that rearrangement.", "The barrier's shift is this form's, and not the defect's in general. In r²SCAN another form, in which no atom has left its site, is 0.37 eV higher, and at this cell's density shifts it by +0.26 eV instead of +0.53."], "conventions": "A formation energy exchanges atoms with graphite and O₂ molecules. A solid element has its r²SCAN structure and no spin. Edges and peaks count from the Fermi level, and the near atoms' places from the defect, with z rising through the oxide from interface 1 to 2. The barrier runs from the Fermi level to the oxide's conduction edge. The bands' shift fades towards a far electrode because the two are shorted. The barrier's shift follows that of the bands back to the nearer interface, and a positive one raises the electrode's effective work function. A peak is one in the density of Kohn–Sham states on the oxide's atoms near the defect, between −5 and +2.8 eV, and isn't a charge transition level. An orbital of both spins that lay wholly on those atoms would count as two states.", "the_site_in_the_clean_stack_in_r²SCAN": [{"atom": "O241", "bonds_angstrom": ["Si 1.64", "Si 1.66", "Ti 2.15"], "bader_charge": -1.68}], "electron_barrier_of_the_clean_interface_eV": {"HSE06": 2.65, "LAK": 2.2, "r²SCAN": 2.47, "PBEsol": 2.19}, "agreement_of_the_functionals": {"formation_energy": "the same sign in all, with a spread of 0.15 eV, or 2% of its mean size", "shift_of_the_barrier": "the same sign in all, with a spread of 0.09 eV, or 17% of its mean size"}, "relaxed_structure": {"r²SCAN": {"bonds_angstrom": {"C267": {"Si259": 1.74, "Si185": 1.8, "Si239": 1.81}}, "new_bonds_between_host_atoms_angstrom": {"Ti124–O142": 1.89}, "broken_bonds_angstrom": {"O142–Si239": 3.35}, "largest_move_of_a_host_atom_angstrom": {"within 5 Å": 2.17, "beyond": 0.32}, "near_atoms_angstrom": {"C267": [0.0, 0.0, 0.0], "Si259": [-1.18, -0.98, -0.83], "Si185": [1.79, 0.1, 0.16], "Si239": [-0.88, 1.42, 0.7], "O208": [-1.76, 1.93, -0.59], "O138": [0.32, 2.42, 1.26], "O249": [2.18, -0.08, 1.75], "O171": [2.19, 1.7, -0.38], "O236": [-0.69, -2.63, -0.7], "O202": [1.04, -2.38, 1.34], "N112": [-1.2, -0.59, -2.62], "Ti116": [0.84, -0.03, -2.86], "O176": [2.74, -0.99, -0.66], "O142": [-2.8, -0.94, -0.68], "O224": [-1.83, 1.48, 2.06], "Si216": [1.3, 3.0, 0.15], "Si253": [1.67, -1.43, 2.49]}}}, "other_minima_without_the_electronic_search": {"r²SCAN": [{"eV_higher": 0.37, "bonded_to": "two Si and two Ti"}, {"eV_higher": 0.44, "bonded_to": "three Si"}]}, "electrons": {"HSE06": {"oxide_edges_nearest_the_defect_in_the_clean_stack_eV": {"valence": -4.81, "conduction": 2.66}, "those_edges_as_the_layer_of_defects_shifts_them_eV": {"valence": -4.43, "conduction": 3.04}, "peaks_that_it_adds_in_that_gap": [{"eV": -3.62, "state": "filled", "states_on_the_near_atoms": 0.9, "mostly_on": ["C267", "O138", "O142", "Si239"]}, {"eV": -1.61, "state": "filled", "states_on_the_near_atoms": 1.7, "mostly_on": ["C267"]}, {"eV": 1.7, "state": "empty", "states_on_the_near_atoms": 0.4, "mostly_on": ["O142", "O176", "C267"]}], "bader_electrons_gained_by_the_electrode": -1.01, "bader_charges": {"C267": -2.8, "Si259": 3.13, "Si185": 3.2, "Si239": 3.21}, "their_changes_from_the_clean_stack": {"Si259": -0.13, "Si185": -0.11, "Si239": -0.11}, "spin_on_the_near_atoms_muB": 0.0, "shift_of_the_oxide's_bands_eV_by_distance_from_that_interface": {"5 Å": 0.39, "9 Å": 0.32, "12 Å": 0.24, "14 Å": 0.16, "17 Å": 0.05}}, "LAK": {"oxide_edges_nearest_the_defect_in_the_clean_stack_eV": {"valence": -4.01, "conduction": 2.21}, "those_edges_as_the_layer_of_defects_shifts_them_eV": {"valence": -3.65, "conduction": 2.57}, "peaks_that_it_adds_in_that_gap": [{"eV": -1.21, "state": "filled", "states_on_the_near_atoms": 1.7, "mostly_on": ["C267"]}, {"eV": 1.04, "state": "empty", "states_on_the_near_atoms": 0.5, "mostly_on": ["O176", "O142", "C267"]}], "bader_electrons_gained_by_the_electrode": -1.0, "bader_charges": {"C267": -2.9, "Si259": 3.21, "Si185": 3.27, "Si239": 3.27}, "their_changes_from_the_clean_stack": {"Si259": -0.11, "Si185": -0.09, "Si239": -0.1}, "spin_on_the_near_atoms_muB": 0.0, "shift_of_the_oxide's_bands_eV_by_distance_from_that_interface": {"5 Å": 0.37, "9 Å": 0.3, "12 Å": 0.23, "14 Å": 0.15, "17 Å": 0.04}}, "r²SCAN": {"oxide_edges_nearest_the_defect_in_the_clean_stack_eV": {"valence": -3.88, "conduction": 2.48}, "those_edges_as_the_layer_of_defects_shifts_them_eV": {"valence": -3.53, "conduction": 2.83}, "peaks_that_it_adds_in_that_gap": [{"eV": -1.11, "state": "filled", "states_on_the_near_atoms": 1.7, "mostly_on": ["C267"]}, {"eV": 1.05, "state": "empty", "states_on_the_near_atoms": 0.5, "mostly_on": ["O142", "O176", "C267"]}], "bader_electrons_gained_by_the_electrode": -0.97, "bader_charges": {"C267": -2.82, "Si259": 3.16, "Si185": 3.22, "Si239": 3.23}, "their_changes_from_the_clean_stack": {"Si259": -0.12, "Si185": -0.1, "Si239": -0.11}, "spin_on_the_near_atoms_muB": 0.0, "shift_of_the_oxide's_bands_eV_by_distance_from_that_interface": {"5 Å": 0.36, "9 Å": 0.29, "12 Å": 0.22, "14 Å": 0.14, "17 Å": 0.04}}, "PBEsol": {"oxide_edges_nearest_the_defect_in_the_clean_stack_eV": {"valence": -3.44, "conduction": 2.19}, "those_edges_as_the_layer_of_defects_shifts_them_eV": {"valence": -3.13, "conduction": 2.5}, "peaks_that_it_adds_in_that_gap": [{"eV": -0.94, "state": "filled", "states_on_the_near_atoms": 1.7, "mostly_on": ["C267"]}, {"eV": 1.02, "state": "empty", "states_on_the_near_atoms": 0.6, "mostly_on": ["O142", "O176", "C267"]}], "bader_electrons_gained_by_the_electrode": -0.9, "bader_charges": {"C267": -2.66, "Si259": 3.03, "Si185": 3.11, "Si239": 3.12}, "their_changes_from_the_clean_stack": {"Si259": -0.14, "Si185": -0.12, "Si239": -0.13}, "spin_on_the_near_atoms_muB": 0.0, "shift_of_the_oxide's_bands_eV_by_distance_from_that_interface": {"5 Å": 0.32, "9 Å": 0.26, "12 Å": 0.2, "14 Å": 0.13, "17 Å": 0.03}}}, "run_times": ["search of the defect's forms with the learned potential PET-MAD (266 atoms): 443 s on 16 vCPUs (AMD EPYC).", "relaxation with r²SCAN, 6 runs (266 atoms): 79 to 521 s each on 16 vCPUs (AMD EPYC, AMD EPYC 9755, Intel Xeon).", "single point with r²SCAN, 4 runs (266 atoms): 292 to 1,010 s each on 16 vCPUs (AMD EPYC).", "relaxations with a learned potential, and not DFT (266 atoms): 7 s on one shared H100.", "single point with HSE06 (266 atoms): 231 s on one H200.", "single point with HSE06 (266 atoms): 362 s on one H100.", "single point with LAK, 2 runs (266 atoms): 733 to 1,941 s each on 16 vCPUs (AMD EPYC, Intel Xeon 6975P-C).", "single point with PBEsol, 2 runs (266 atoms): 420 to 1,777 s each on 16 vCPUs (AMD EPYC, AMD EPYC 9755)."]}